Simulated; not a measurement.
{"formula": "NaAlP", "space_group": "C2/m", "property": "spin–orbit splittings at the band edges", "method": {"name": "r²SCAN with spin–orbit coupling", "program": "dft", "known_error": "In our tests on 11 semiconductors with no atom heavier than tellurium, r²SCAN's split-off energies were typically 5% under the measured ones (in Carrier and Wei, arXiv:cond-mat/0403409), while its gaps are usually too narrow, and its spin splittings have had only one test against measurement (Sakano et al., arXiv:1205.3005)."}, "notes": ["The bands, and so the gap, were made self-consistent with spin–orbit coupling, with no atom moved.", "The crystal has an inversion, which with time reversal keeps every level twofold, so no band's spins are split.", "Coordinates of k are in the reciprocal axes of the conventional cell."], "structure": {"cell": {"a": 9.658, "b": 3.863, "c": 7.054, "beta": 100.74}, "sites": [["Na", "4i", 0.1238, 0, 0.345], ["Al", "4i", 0.3746, 0, 0.0499], ["P", "4i", 0.1792, 0, 0.7698]], "relaxed_in": "r²SCAN", "starting_structure": "a calculated one from the Alexandria database"}, "values": {"r²SCAN_gap_without_the_coupling_eV": 0.7, "r²SCAN_gap_with_the_coupling_eV": 0.7, "valence_top_at": "near k = (0.99, 0.1, 0)", "conduction_bottom_at": "near k = (0, 0, 0.17)", "valence_spin_splitting_meV": 0, "valence_spin_splitting_coefficient_α_eV_Å": 0, "conduction_spin_splitting_meV": 0, "conduction_spin_splitting_coefficient_α_eV_Å": 0}, "ground_state": {"method": "r²SCAN", "program": "dft", "energy_above_hull_meV_per_atom": 12, "magnetic_order": "none"}, "notes_on_the_results": {"notes": ["Without the coupling, neither edge is a threefold level that lies clear of the other bands, so no split-off energy is given.", "The remaining notes are on the crystal's structure and ground state.", "At its size, the gap in r²SCAN is typically 20 to 40% too narrow, by our tests, and can be under half the real one."]}, "run_times": {"this_property": ["r²SCAN+SOC single point with band energies (6 atoms, 120 k-points, with a search for the band edges over many further k-points): 5 s on 16 vCPUs (AMD EPYC)."]}}